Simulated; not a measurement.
{"formula": "LiAg2CaBr6", "space_group": "P-1", "property": "refractive index and optical absorption", "method": {"name": "r²SCAN+rVV10 by independent particles, moved to HSE06's gap, without excitons, local fields, phonons or spin–orbit coupling", "program": "dft", "known_error": "We have no test on magnets, and in our tests on 54 other crystals with direct gaps over 1.2 eV, it missed the refractive index measured below the gap by 3% on average."}, "notes": ["The onsets share the error of HSE06's gap. We have no test on such magnets, and in our tests on 44 magnetic insulators of 3d metals HSE06 missed the measured gap by 0.7 eV on average.", "The remaining notes are on the crystal's structure and ground state.", "r²SCAN+rVV10 can choose the wrong magnetic order, or give one to a crystal that really has none."], "caution": "Some of these results are doubtful; see the notes after them.", "structure": {"cell": {"a": 6.849, "b": 6.908, "c": 7.434, "alpha": 89.48, "beta": 116.95, "gamma": 117.81}, "sites": [["Li", "1a", 0, 0, 0], ["Ag", "2i", 0.3437, 0.1825, 0.521], ["Ca", "1g", 0, 0.5, 0.5], ["Br", "2i", 0.153, 0.389, 0.2354], ["Br", "2i", 0.1815, 0.2502, 0.7655], ["Br", "2i", 0.5046, 0.9144, 0.7359]], "relaxed_in": "r²SCAN+rVV10", "starting_structure": "a calculated one from the Alexandria database"}, "values": {"refractive_index_at_long_wavelengths": 3.83, "electronic_permittivity": 14.7, "refractive_index_at_589_nm": 1.89, "refractive_index_at_589_nm_by_polarisation": {"at 30° from a": 2.02, "at 42° from c": 2.06, "at 61° from a": 1.94}, "birefringence_at_long_wavelengths": 3.257, "birefringence_at_589_nm": 0.12, "abbe_number": null, "onset_of_direct_absorption_at_1_per_μm_eV": 0.49, "onset_above_band_gap_eV": 0.12, "onset_of_direct_absorption_at_10_per_μm_eV": 0.49, "direct_absorption_at_589_nm_per_μm": 22, "efficiency_of_an_ideal_solar_cell_0.5_μm_thick_by_direct_absorption_percent": 7.5}, "ground_state": {"method": "r²SCAN+rVV10", "program": "dft", "energy_above_hull_meV_per_atom": 40, "magnetic_order": "antiferromagnetic", "kind_of_order_is_decided_in_this_method": false}, "notes_on_the_results": {"notes": ["Every transition is moved up by 0.32 eV, which makes the least direct gap 0.49 eV, as in HSE06. The band gap in HSE06 is 0.37 eV, and without phonons nothing is absorbed between the two.", "The transition across r²SCAN+rVV10's least direct gap is weak: its Kane energy 2|p|²/m is 0.03 eV, as a mean over polarisations. No transition at that point up to 3.0 eV higher has a mean Kane energy of 1 eV. But absorption is strong just above that gap, so the transition across the least direct gap doesn't describe the edge.", "Some polarisation reaches 1 per μm at 0.49 eV, and at 0.62 eV all of them do, a spread of 0.13 eV. The first polarisation lies at 28° from b and the last at 58° from b, 85° apart.", "Up to 7 eV, the mean ε₂, smoothed by 0.1 eV, has peaks of 3.6 at 1.7 eV and 3.3 at 2.1 eV.", "Light of 589 nm lies above the direct gap, so the index there is the real part of a complex one, which we haven't tested and which can change fast with the wavelength. The mean index doesn't rise from 656 nm to 486, where it is 1.73 and 1.35, so it has no Abbe number.", "Sunlight (AM1.5G) offers 67.3 mA/cm² above the band gap of 0.37 eV, of which a film 500 nm thick on a mirror, with no reflection at its front, absorbs 61.8 by direct transitions. With only the radiative loss of a perfect absorber with that gap, a film's efficiency would be 7.5%. That is as uncertain as the absorption near the edge.", "The shift exceeds the gap that it corrects, so the strength of the absorption near the edge is uncertain. Where that absorption is strong, the index is uncertain too, even at long wavelengths. In a magnet one shift for all transitions is crude, and those within an ion's own shell, which colour many such crystals, are missing.", "The remaining notes are on the crystal's structure and ground state.", "The magnetic order is undecided, since the lowest states are too close to rank with confidence.", "In r²SCAN+rVV10, a gap as narrow as this crystal's is often half the real one, or less."]}, "run_times": {"this_property": ["HSE06 single point with band energies, 2 runs (20 atoms, 18 k-points, spin-polarised): 40 s (bands at 7 k-points) and 49 s (bands at 13 k-points) on 32 vCPUs (Intel Xeon).", "PBEsol+U single point (20 atoms, 6 k-points, spin-polarised): 11 s on 4 vCPUs (Intel Xeon).", "HSE06 single point (20 atoms, 18 k-points, spin-polarised): 23 s on 32 vCPUs (Intel Xeon).", "r²SCAN+rVV10 single point with independent-particle optics (20 atoms, 196 k-points, 199 bands, k·p interpolation between the k-points, spin-polarised): 3.9 min on 16 vCPUs (Intel Xeon).", "r²SCAN+rVV10 single point with independent-particle optics (20 atoms, 196 k-points, 1 k-point for the optics, 36 empty bands, spin-polarised): 1.9 min on 16 vCPUs (Intel Xeon).", "Together these used 2.5 vCPU-hours."]}}